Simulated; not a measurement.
{"formula": "Y4As3", "space_group": "R-3m", "property": "relaxed structure and formation energy", "method": {"name": "r²SCAN+rVV10", "program": "dft", "known_error": "On layered crystals in our tests, it missed measured formation enthalpies by 0.08 eV per atom and volumes by 1.9% on average. Its competing phases and elements may have used any of our builds. Put on one zero, their energies agreed within 0.13 meV per atom in nine of ten, but about one magnetic run in fifty ended in another state."}, "notes": ["A learned potential took the relaxation's first steps, and DFT finished it. No distortion of lower symmetry was looked for, except any that an order of spins or orbitals brings, so the crystal may be unstable against one.", "The hull is built from a list of measured and predicted phases of these elements, in the same method. Most of those were relaxed by a learned potential and then loosely by DFT, which in a few left the potential's cell as it was.", "In our tests the cohesive energies of 22 transition metals missed by 0.4 eV per atom on average, and a compound carries its elements' errors in proportion.", "The states at the Fermi level are averaged over about 0.1 eV.", "A label such as Y1 counts that element's sites, in the structure's order."], "caution": "Some of these results are doubtful; see the notes after them.", "values": {"formation_energy_eV_per_atom": -1.518, "energy_above_hull_meV_per_atom": 51, "cohesive_energy_eV_per_atom": 5.31, "band_gap_eV": 0.0, "states_at_fermi_level_per_eV_per_atom": 0.44, "unenhanced_sommerfeld_coefficient_mJ_per_K2_per_mol_of_atoms": 1.03, "density_g_per_cm3": 5.16, "volume_Å3_per_atom": 26.7, "magnetic_order": "antiferromagnetic", "kind_of_order_is_decided_in_this_method": true, "net_moment_μB_per_formula_unit": 0.0, "dimensions_of_bonding": 2, "is_polar": false, "nearest_neighbours_Å": {"Y–As": 2.83}, "neighbours": {"Y1": "3 As at 2.83 Å [YAs₃, with angles of 92°]", "Y2": "6 As (3 at 2.87 and 3 at 2.92 Å) [YAs₆ octahedron]", "As1": "6 Y at 2.87 Å", "As2": "6 Y (3 at 2.83 and 3 at 2.92 Å)"}, "shortest_distances_of_other_pairs_Å": {"Y–Y": 3.93}, "lowest_mixture_of_other_formulas": [{"formula": "YAs", "space_group": "Fm-3m", "share_of_atoms": 0.857, "formation_energy_eV_per_atom": -1.831, "structure_is_from": "the Materials Project"}, {"formula": "Y", "share_of_atoms": 0.143}], "energy_above_that_mixture_meV_per_atom": 51}, "structure": {"cell": {"a": 4.064, "c": 39.206}, "sites": [["Y", "6c", 0, 0, 0.1265], ["Y", "6c", 0, 0, 0.2913], ["As", "3a", 0, 0, 0], ["As", "6c", 0, 0, 0.4196]], "relaxed_in": "r²SCAN+rVV10", "before_relaxation": {"source": "a calculated one from the Open Quantum Materials Database", "space_group": "R-3m", "cell": {"a": 4.083, "c": 39.367}, "sites": [["Y", "6c", 0, 0, 0.1265], ["Y", "6c", 0, 0, 0.2913], ["As", "3a", 0, 0, 0], ["As", "6c", 0, 0, 0.4198]]}}, "notes_on_the_results": {"notes": ["Through its 3 As, Y1 shares edges with 3 Y, and corners with 9 Y (Y–As–Y 92 to 177°). Through its 6 As, Y2 shares edges with 12 Y, and corners with 6 Y (Y–As–Y 177 to 180°).", "The strongest bonds, judged by their lengths, form layers, and the shortest contact between those is Y–Y at 3.93 Å.", "The formation energy is relative to hcp Y (ferromagnetic in r²SCAN+rVV10, unlike the real metal; the moments lower that metal by about 40 meV per Y atom) and grey As.", "Another structure of this formula, one from Alexandria in space group R-3m too, lies 2 meV per atom above the crystal, which counts as a tie, and has nearly the same volume.", "Only some starts reach its moments, and DFT often gives such a metal moments that the real one lacks, so this one's may not be real."]}, "run_times": {"relaxation_and_ground_state": ["The learned potential PET-MAD, first guess at the structure, which DFT may not use (7 atoms): 11 s on 4 vCPUs (Intel Xeon).", "r²SCAN+rVV10 single point, 7 runs (7 atoms): from 7 s (196 k-points, light settings) to 18 s (196 k-points, spin-polarised, light settings) on 4 vCPUs, summing to 82 s.", "r²SCAN+rVV10 single point, 5 runs (spin-polarised): from 10 s to 23 s (both of those: 7 atoms, 432 k-points) on 16 vCPUs, summing to 74 s.", "r²SCAN+rVV10 relaxation, 3 runs (7 atoms, 256 k-points): from 6 s (6 steps) to 13 s (spin-polarised, 5 steps) on 16 vCPUs (AMD EPYC), summing to 28 s.", "r²SCAN+rVV10 single point with band energies (7 atoms, 432 k-points, bands at 111 k-points, spin-polarised): 31 s on 16 vCPUs (Intel Xeon).", "Together these used 42 vCPU-minutes."]}}